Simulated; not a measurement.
{"formula": "Rb2AcNpTe4", "space_group": "P2/m", "property": "electric field gradients and quadrupole couplings", "method": {"name": "r²SCAN+rVV10", "program": "dft", "known_error": "In our tests on 74 crystals, none a known magnet or with a U, 83 quadrupole couplings lay typically 10% from the measured ones, but small ones can be far off, and in four salts with nearly degenerate d orbitals Fe's Mössbauer splittings were mostly 1.6 to 3 times too large."}, "notes": ["The gradients are for atoms at rest. Vzz is the tensor's principal value of largest size. A coupling is the size of eQVzz/h, for the isotope's tabulated quadrupole moment Q (Stone, IAEA, INDC(NDS)-0833, 2021). A site's number counts its element's sites in the structure's order.", "Spin–orbit coupling is left out, which can move the gradients at and beside Np and Te. In our tests it moved some heavy elements' by next to nothing, and Bi's in Bi₂Se₃ by over half.", "We haven't compared a gradient at Ac with measurement, so the known error doesn't cover it.", "The gradients are those of the magnetic state, whose order, uneven filling of the orbitals or slight distortion can give a site a gradient or an asymmetry that the structure's symmetry forbids. Where it makes a site's atoms differ, the largest is given. An NQR line leaves out the hyperfine field of that order, which would split it.", "The remaining notes are on the crystal's structure and ground state.", "A partly filled 5f shell has several states in r²SCAN, and a calculation can end in one that is up to 0.1 eV per atom above the lowest, with another gap and another ranking of the magnetic orders.", "The ground state's moments on neptunium are the spins alone, without the orbital moments that spin–orbit coupling brings. The real moments on neptunium, and their order, may be quite different, or they may vanish.", "With moments on an open 5f shell, the gap in r²SCAN+rVV10 was typically one to two thirds of HSE06's in our tests, both without spin–orbit coupling, which may narrow them.", "With spin–orbit coupling a gap in r²SCAN+rVV10 is usually too narrow, so it needn't be nearer the real one than the gap without.", "r²SCAN+rVV10 can choose the wrong magnetic order, or give one to a crystal that really has none."], "caution": "Some of these results are doubtful; see the notes after them.", "values": {"sites": {"Rb1": {"Vzz_1e21_V_per_m2": -2.21, "asymmetry": 0.15, "Vzz_axis": "at 47° to its shortest bond (to Te)", "isotope": "87Rb", "quadrupole_coupling_size_MHz": 7.13, "highest_NQR_line_MHz": 3.58}, "Rb2": {"Vzz_1e21_V_per_m2": -2.58, "asymmetry": 0.15, "Vzz_axis": "at 46° to its shortest bond (to Te)", "isotope": "87Rb", "quadrupole_coupling_size_MHz": 8.32, "highest_NQR_line_MHz": 4.18}, "Ac": {"Vzz_1e21_V_per_m2": 5.94, "asymmetry": 0.55}, "Np": {"Vzz_1e21_V_per_m2": null}, "Te1": {"Vzz_1e21_V_per_m2": 3.71, "asymmetry": 0.65}, "Te2": {"Vzz_1e21_V_per_m2": -3.22, "asymmetry": 0.85}}}, "structure": {"cell": {"a": 8.211, "b": 4.723, "c": 8.867, "beta": 107.81}, "sites": [["Rb", "1a", 0, 0, 0], ["Rb", "1e", 0.5, 0.5, 0], ["Ac", "1f", 0, 0.5, 0.5], ["Np", "1g", 0.5, 0, 0.5], ["Te", "2m", 0.2492, 0, 0.7143], ["Te", "2n", 0.2739, 0.5, 0.2913]], "relaxed_in": "r²SCAN+rVV10", "starting_structure": "a calculated one from the Alexandria database"}, "ground_state": {"method": "r²SCAN+rVV10", "program": "dft", "energy_above_hull_meV_per_atom": 8, "magnetic_order": "antiferromagnetic"}, "notes_on_the_results": {"notes": ["In 10²¹ V/m², Vzz comes out as +4.19 (asymmetry 0.55) at Np. That isn't given as a value, since the f shell may be partly filled, and this calculation can't be relied on for which of its orbitals are filled.", "Where the asymmetry is near 1, Vzz's sign and axis say little."]}, "run_times": {"this_property": ["r²SCAN+rVV10 single point with electric field gradients (16 atoms, 60 k-points, spin-polarised): 5.8 min on 16 vCPUs (Intel Xeon)."]}}